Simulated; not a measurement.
{"formula": "C15H18N2O4", "space_group": "P-1", "property": "relaxed structure and formation energy", "method": {"name": "r²SCAN+rVV10", "program": "dft", "known_error": "On molecular and organic crystals with hydrogen in our tests, none with a Hubbard U, it put 14 formation energies 0.1 eV per atom below their measured enthalpies, and made volumes 5% too small, on average. Its competing phases and elements may have used any of our builds. Put on one zero, their energies agreed within 0.13 meV per atom in nine of ten, but about one magnetic run in fifty ended in another state."}, "notes": ["The hull is built from a list of measured and predicted phases of these elements, in the same method. Most of those were relaxed by a learned potential and then loosely by DFT, which in a few left the potential's cell as it was.", "The formation energy leaves out zero-point energy, which matters with so much hydrogen.", "The cohesive energy is relative to free atoms, and not to free molecules.", "An organic compound can lie far above the hull and still keep, since its bonds change only over high barriers.", "The groups are judged by their atoms' distances, and leave out bonds to metals.", "A label such as C1 counts that element's sites, in the structure's order.", "The formation energy is relative to graphite, H₂ molecules, O₂ molecules and N₂ molecules.", "Our list of phases has no other structure of this formula, so none was compared."], "caution": "Some of these results are doubtful; see the notes after them.", "values": {"formation_energy_eV_per_atom": -0.176, "energy_above_hull_meV_per_atom": 263, "cohesive_energy_eV_per_atom": 4.76, "band_gap_eV": 1.98, "gap_is_direct": false, "least_direct_gap_eV": 2.01, "density_g_per_cm3": 1.4, "volume_Å3_per_atom": 8.82, "magnetic_order": "none", "covalent_groups_of_non_metals_per_formula_unit": {"C15H18N2O4": 1}, "dimensions_of_bonding": 0, "is_polar": false, "nearest_neighbours_Å": {"C–H": 1.08, "C–N": 1.3, "C–O": 1.34, "C–C": 1.37}, "neighbours": {"C1": "1 H at 1.09 Å, 1 N at 1.30 Å and 1 C at 1.43 Å (N–C–C 122°)", "C2": "1 N at 1.35 Å, 1 O at 1.36 Å and 1 C at 1.37 Å", "C3, C10 and C15": "1 O at 1.34 to 1.36 Å and 2 C at 1.37 to 1.42 Å", "C4 and C6": "3 C at 1.37 to 1.48 Å", "C5 and C12": "1 H at 1.08 Å and 2 C at 1.37 to 1.41 Å (C–C–C 120 to 121°)", "C7": "1 N at 1.32 Å and 2 C at 1.42 and 1.48 Å", "C8 and C9": "3 H at 1.09 to 1.10 Å and 1 C at 1.48 Å", "C11, C13 and C14": "3 H at 1.08 to 1.09 Å and 1 O at 1.42 to 1.43 Å", "H1, H2, H3, H4, H5, H6, H7, H8, H9, H10, H11, H12, H13, H14, H15, H16, H17 and H18": "1 C at 1.08 to 1.10 Å", "O1": "1 C at 1.36 Å and 1 N at 1.40 Å (C–O–N 109°)", "O2, O3 and O4": "2 C at 1.34 to 1.43 Å (117 to 119° apart)", "N1": "2 C at 1.30 and 1.35 Å (120° apart)", "N2": "1 C at 1.32 Å and 1 O at 1.40 Å (C–N–O 106°)"}, "lowest_mixture_of_other_formulas": [{"formula": "NH3·H2O", "space_group": "Pbca", "share_of_atoms": 0.359, "formation_energy_eV_per_atom": -0.675}, {"formula": "C", "share_of_atoms": 0.359}, {"formula": "H2O", "space_group": "R-3", "share_of_atoms": 0.154, "formation_energy_eV_per_atom": -1.067, "structure_is_from": "the Materials Project"}, {"formula": "CH4", "space_group": "I-43m", "share_of_atoms": 0.128, "formation_energy_eV_per_atom": -0.258, "structure_is_from": "the Materials Project"}], "energy_above_that_mixture_meV_per_atom": 263}, "structure": {"cell": {"a": 6.583, "b": 10.736, "c": 10.844, "alpha": 65.45, "beta": 84.1, "gamma": 80.9}, "sites": [["C", "2i", 0.0205, 0.0557, 0.1457], ["C", "2i", 0.025, 0.9113, 0.3722], ["C", "2i", 0.0341, 0.2151, 0.9041], ["C", "2i", 0.0484, 0.1524, 0.4963], ["C", "2i", 0.0603, 0.6791, 0.2088], ["C", "2i", 0.0759, 0.8353, 0.9698], ["C", "2i", 0.1227, 0.7546, 0.5712], ["C", "2i", 0.1334, 0.6588, 0.7166], ["C", "2i", 0.2567, 0.1246, 0.4391], ["C", "2i", 0.2609, 0.6204, 0.1957], ["C", "2i", 0.2708, 0.4701, 0.4308], ["C", "2i", 0.2799, 0.7748, 0.9594], ["C", "2i", 0.3205, 0.3549, 0.0573], ["C", "2i", 0.3491, 0.2071, 0.7763], ["C", "2i", 0.3717, 0.6679, 0.0688], ["H", "2i", 0.0218, 0.3575, 0.6939], ["H", "2i", 0.0166, 0.5885, 0.7452], ["H", "2i", 0.1039, 0.7171, 0.7799], ["H", "2i", 0.1289, 0.4273, 0.4344], ["H", "2i", 0.1758, 0.0109, 0.1287], ["H", "2i", 0.1728, 0.4201, 0.0373], ["H", "2i", 0.24, 0.5546, 0.4642], ["H", "2i", 0.2484, 0.133, 0.3358], ["H", "2i", 0.2841, 0.5974, 0.7384], ["H", "2i", 0.2861, 0.1853, 0.699], ["H", "2i", 0.296, 0.2468, 0.092], ["H", "2i", 0.3612, 0.1958, 0.436], ["H", "2i", 0.3259, 0.0203, 0.5009], ["H", "2i", 0.3603, 0.8157, 0.8615], ["H", "2i", 0.3841, 0.3893, 0.4936], ["H", "2i", 0.3568, 0.3176, 0.7415], ["H", "2i", 0.3978, 0.3687, 0.1346], ["H", "2i", 0.5023, 0.1508, 0.7988], ["O", "2i", 0.2254, 0.8601, 0.361], ["O", "2i", 0.2305, 0.1573, 0.9008], ["O", "2i", 0.3644, 0.5169, 0.2971], ["O", "2i", 0.4352, 0.3987, 0.9317], ["N", "2i", 0.0726, 0.9875, 0.7351], ["N", "2i", 0.2862, 0.7606, 0.4887]], "relaxed_in": "r²SCAN+rVV10", "before_relaxation": {"source": "a measured one from the Crystallography Open Database", "space_group": "P-1", "cell": {"a": 6.65, "b": 10.901, "c": 11.258, "alpha": 63.46, "beta": 83.08, "gamma": 79.98}, "sites": [["C", "2i", 0.0224, 0.0512, 0.1506], ["C", "2i", 0.027, 0.9074, 0.3747], ["C", "2i", 0.0358, 0.2096, 0.911], ["C", "2i", 0.0448, 0.1549, 0.4967], ["C", "2i", 0.0571, 0.6842, 0.2018], ["C", "2i", 0.0736, 0.8389, 0.9659], ["C", "2i", 0.1264, 0.7543, 0.5712], ["C", "2i", 0.1394, 0.6592, 0.7157], ["C", "2i", 0.2556, 0.1305, 0.4411], ["C", "2i", 0.2558, 0.6251, 0.1908], ["C", "2i", 0.2655, 0.4765, 0.4237], ["C", "2i", 0.2754, 0.7781, 0.957], ["C", "2i", 0.3244, 0.3542, 0.0554], ["C", "2i", 0.3522, 0.198, 0.787], ["C", "2i", 0.3667, 0.6717, 0.0665], ["H", "2i", 0.016, 0.347, 0.7144], ["H", "2i", 0.0354, 0.5969, 0.7428], ["H", "2i", 0.1161, 0.7135, 0.767], ["H", "2i", 0.1368, 0.4428, 0.4264], ["H", "2i", 0.1573, 0.0089, 0.1419], ["H", "2i", 0.1906, 0.4116, 0.0426], ["H", "2i", 0.2377, 0.5546, 0.447], ["H", "2i", 0.2473, 0.1126, 0.364], ["H", "2i", 0.2754, 0.6046, 0.7323], ["H", "2i", 0.2891, 0.184, 0.7205], ["H", "2i", 0.3056, 0.2569, 0.0894], ["H", "2i", 0.3238, 0.2124, 0.4138], ["H", "2i", 0.3337, 0.0503, 0.5092], ["H", "2i", 0.3502, 0.8111, 0.8739], ["H", "2i", 0.3573, 0.4018, 0.4874], ["H", "2i", 0.3592, 0.2968, 0.7555], ["H", "2i", 0.3979, 0.3657, 0.1195], ["H", "2i", 0.4905, 0.1468, 0.8013], ["O", "2i", 0.2278, 0.8585, 0.3631], ["O", "2i", 0.2319, 0.1489, 0.9096], ["O", "2i", 0.3598, 0.5206, 0.2927], ["O", "2i", 0.4397, 0.3958, 0.9316], ["N", "2i", 0.0723, 0.9904, 0.7338], ["N", "2i", 0.2902, 0.7598, 0.491]]}}, "measured": ["Measured at 100 K: a = 6.650 Å, b = 10.901 Å, c = 11.258 Å, α = 63.46°, β = 83.08° and γ = 79.98° (Asiri et al., Acta Crystallographica E, 2010; COD 2226787). The relaxed volume is 4.2% smaller. In the measured cell, the relaxed fractional coordinates put every atom but H within 0.12 Å of its measured place, and every H within 0.40 Å. A measured place of H is often rough, above all where it was found with X-rays, which hardly see H and put it too near the atom that it is bonded to."], "notes_on_the_results": {"notes": ["DFT reaches this structure both by itself and after a learned potential has taken the relaxation's first steps. No distortion of lower symmetry was looked for, except any that an order of spins or orbitals brings, so the crystal may be unstable against one.", "The strongest bonds, judged by their lengths, form separate C₁₅H₁₈O₄N₂ groups, and the shortest contact between those is H–H at 2.26 Å. Between atoms other than H it is C–O at 3.16 Å.", "No moments survive from a start with parallel spins.", "The band gap is indirect, from the zone-boundary point k = (0, 0.5, 0) to the zone-boundary point k = (0.5, 0.5, 0). The least direct gap lies at the zone-boundary point k = (0, 0.5, 0). Here k is in the reciprocal axes of the conventional cell.", "In our tests on crystals of molecules, so narrow a gap in r²SCAN+rVV10 was typically 25 to 40% narrower than HSE06's, which may itself be too narrow."]}, "run_times": {"relaxation_and_ground_state": ["The learned potential PET-MAD, first guess at the structure, which DFT may not use (78 atoms): 69 s on 4 vCPUs (AMD EPYC).", "r²SCAN+rVV10 single point, 2 runs (78 atoms, spin-polarised): 23 s (12 k-points) and 38 s (18 k-points) on 16 vCPUs (Intel Xeon).", "r²SCAN+rVV10 relaxation, 4 runs (78 atoms): from 18 s (18 k-points, 2 steps) to 56 s (60 k-points, 2 steps) on 16 vCPUs (Intel Xeon), summing to 2.6 min.", "r²SCAN+rVV10 single point with band energies, 2 runs (78 atoms, 18 k-points): 21 s (bands at 29 k-points) and 47 s (bands at 75 k-points) on 16 vCPUs (Intel Xeon).", "Together these used 81 vCPU-minutes."]}}